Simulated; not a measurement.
{"formula": "HgSe", "space_group": "Fm-3m", "property": "electron–phonon coupling and superconductivity", "method": {"name": "An attempt at harmonic phonons and their coupling to the electrons by linear response in PBEsol, with spin–orbit coupling", "program": "dft", "known_error": "In our tests on 11 heavy superconductors it gave 0.4 to 3.4 times the measured transition temperatures, and typically 0.8 times."}, "notes": ["The second relaxation has no spin–orbit coupling.", "It's in PBEsol since we don't run r²SCAN's linear response with spin–orbit coupling.", "The remaining notes are on the crystal's structure and ground state.", "A real form can lie above another if it is made at high pressure or temperature. DFT can also misrank two forms, as r²SCAN puts rutile above anatase, and hcp Co above bcc."], "caution": "The crystal's structure or ground state is in some doubt; see the notes after the results.", "values": {"electron_phonon_coupling_lambda": null, "superconducting_temperature_K": null}, "structure": {"cell": {"a": 5.738}, "sites": [["Hg", "4a", 0, 0, 0], ["Se", "4b", 0.5, 0.5, 0.5]], "relaxed_in": "r²SCAN", "starting_structure": "a calculated one from the Materials Project"}, "ground_state": {"method": "r²SCAN", "program": "dft", "energy_above_hull_meV_per_atom": 144, "magnetic_order": "none"}, "notes_on_the_results": {"notes": ["No value is given. In PBEsol it has an imaginary harmonic phonon, of 4.9i meV at q = (0.33, 0.33, 0.33) in the reciprocal axes of the cell that is given. The crystal may distort, or be held by its atoms' own motion, or the functional may be wrong. A mode this small can also come from too few k-points. Over the two modes of that frequency, Se has 97% of the atoms' mean square displacement. Of the mean square motion between Se and its nearest neighbours (Hg), 33% is along the bonds and the rest across them. For the linear response, the crystal was first relaxed again in PBEsol, where its volume is 3.5% smaller.", "The remaining notes are on the crystal's structure and ground state.", "The crystal lies 144 meV per atom above another structure of this formula, one from the Materials Project in space group P3_221.", "Another structure of this formula, a measured one (COD 9000047) in space group F-43m, lies 139 meV per atom below the crystal."]}, "run_times": {"this_property": ["PBEsol single point (2 atoms, 6×6×6 k-mesh): 4 s on 4 vCPUs (AMD EPYC).", "PBEsol relaxation, 2 runs (2 atoms, 4 steps): 7 s (12×12×12 k-mesh) and 9 s (17×17×17 k-mesh) on 4 vCPUs (AMD EPYC).", "PBEsol+SOC DFPT electron–phonon coupling with its ground state, Boltzmann resistivity and Eliashberg equations, stopped early after an imaginary phonon (2 atoms, 9×9×9 k-mesh, 3×3×3 q-mesh): 35 s on 16 vCPUs (AMD EPYC).", "Together these used 11 vCPU-minutes."]}}